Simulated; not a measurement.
{"formula": "FeZr6Cl14", "space_group": "Cmce", "property": "band gap", "method": {"name": "HSE06, without phonons or spin–orbit coupling, but for the values that name the coupling", "program": "dft", "known_error": "In our tests on eight compounds of Cr, Fe, Co or Ni without moments, HSE06's gap was always wider than the measured one, by 0.5 to 2.3 eV, about as much as it lay above plain r²SCAN's."}, "notes": ["If this gap lies between the filled and the empty d levels of Fe, HSE06 may overstate it, since in pyrite it sets such levels over 1 eV farther apart than GW does (Zhang and Jiang, 2021, Front. Chem. 9, 747972).", "Coordinates of k are in the reciprocal axes of the conventional cell."], "structure": {"cell": {"a": 14.314, "b": 12.76, "c": 11.774}, "sites": [["Fe", "4a", 0, 0, 0], ["Zr", "8f", 0, 0.155, 0.1131], ["Zr", "16g", 0.1219, 0.0739, 0.8809], ["Cl", "8d", 0.2536, 0, 0], ["Cl", "8e", 0.25, 0.3401, 0.25], ["Cl", "8f", 0, 0.1571, 0.7398], ["Cl", "16g", 0.1245, 0.0868, 0.2487], ["Cl", "16g", 0.1241, 0.2455, 0.9927]], "relaxed_in": "r²SCAN+rVV10", "starting_structure": "a calculated one from the Materials Project"}, "values": {"band_gap_eV": 2.28, "gap_type": "indirect", "valence_top_at": "Γ", "conduction_bottom_at": "zone-boundary point k = (1, 0, 0)", "least_direct_gap_eV": 2.32, "least_direct_gap_at": "Γ", "band_gap_with_spin_orbit_eV": 2.28}, "ground_state": {"method": "r²SCAN+rVV10", "program": "dft", "energy_above_hull_meV_per_atom": 0, "band_gap_eV": 1.68, "magnetic_order": "none"}, "notes_on_the_results": {"notes": ["Spin–orbit coupling doesn't change the gap in r²SCAN on this structure, and so is taken not to change HSE06's."]}, "run_times": {"this_property": ["HSE06 single point with band energies (42 atoms, 4 k-points, bands at 3 k-points): 29 s on 32 vCPUs (AMD EPYC).", "r²SCAN single point (42 atoms, 8 k-points): 29 s on 4 vCPUs (AMD EPYC).", "r²SCAN single point (42 atoms, 36 k-points): 19 s on 16 vCPUs (AMD EPYC).", "r²SCAN single point with band energies, 2 runs (42 atoms, 8 k-points): 19 s (bands at 16 k-points) and 30 s (bands at 36 k-points) on 16 vCPUs (AMD EPYC).", "r²SCAN+SOC single point with band energies (42 atoms, 8 k-points, with a search for the band edges over many further k-points): 65 s on 16 vCPUs (AMD EPYC).", "Together these used 53 vCPU-minutes.", "Of these, the runs added for a study of the band edges with spin–orbit coupling (methods run: r²SCAN, r²SCAN+SOC) used 37 vCPU-minutes.", "A calculation may also rest on runs that weren't added for it."]}}